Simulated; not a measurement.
{"series": "Ions by the loss of X from Mg(OiPr)X, in the gas", "what_changes": "the ligand X", "about": "These values are gathered from the members' own records, and the series may have further members that aren't given here. A pair of members is compared in the methods that have both. The methods disagree on it if two put it in opposite orders, each by more than any stated margin, and it's otherwise too close to tell if one is within that margin. Signs are counted likewise. A percentage is null where the mean size is within the margin. Agreement between methods doesn't show that they're right.", "quantities": [{"quantity": "the threshold at 0 K of dissociative attachment, with the electron on what is lost, in eV", "methods_and_checks": ["A threshold is the least energy that an electron has to bring for the parts at rest, with no barrier or resonance calculated, and a negative one means that the step gives out energy. Single points in PySCF, in a triple-zeta basis with diffuse functions (quadruple zeta for CCSD(T)), on ωB97X-D3(BJ) structures, with a shared spin–orbit shift and, unless the value is vertical, zero-point energy. A member may never have been made. Each ion has the lowest form that any start reached. Other isomers weren't searched for, and may lie lower. Thresholds of attachment aren't checked against measurements."], "members": [{"member": "e⁻ + MgH(OiPr) → Mg(OiPr) + H⁻ (X = H)", "ωB97M-V": 2.31, "PBE0-D3(BJ)": 2.18, "r²SCAN-D4": 2.14, "B2GP-PLYP-D3(BJ)": 2.33, "CCSD(T)": 2.24}, {"member": "e⁻ + MgCl(OiPr) → Mg(OiPr) + Cl⁻ (X = Cl)", "ωB97M-V": 1.28, "PBE0-D3(BJ)": 1.12, "r²SCAN-D4": 1.14, "B2GP-PLYP-D3(BJ)": 1.2, "CCSD(T)": 1.27}, {"member": "e⁻ + Mg(NH2)(OiPr) → Mg(OiPr) + NH2⁻ (X = NH2, amido)", "ωB97M-V": 2.95, "PBE0-D3(BJ)": 2.78, "r²SCAN-D4": 2.75, "B2GP-PLYP-D3(BJ)": 2.83, "CCSD(T)": 2.85}, {"member": "e⁻ + Mg(OH)(OiPr) → Mg(OiPr) + OH⁻ (X = OH, hydroxo)", "ωB97M-V": 2.96, "PBE0-D3(BJ)": 2.78, "r²SCAN-D4": 2.81, "B2GP-PLYP-D3(BJ)": 2.84, "CCSD(T)": 2.93}, {"member": "e⁻ + Mg(OiPr)2 → Mg(OiPr) + OiPr⁻ (X = OiPr, isopropoxo)", "ωB97M-V": 2.4, "PBE0-D3(BJ)": 2.19, "r²SCAN-D4": 2.15, "B2GP-PLYP-D3(BJ)": 2.33}], "agreement": {"margin": 0.05, "all methods": {"on_each_member's_sign": {"agree": 5, "disagree": 0}, "on_each_pair's_order": {"agree": 8, "disagree": 0, "too_close_to_tell": 2}}, "PBE0-D3(BJ) against ωB97M-V": {"on_each_member's_sign": {"agree": 5, "disagree": 0}, "on_each_pair's_order": {"agree": 8, "disagree": 0, "too_close_to_tell": 2}, "mean_difference": -0.17, "mean_absolute_difference_as_percent_of_the_mean_size": 7.1, "mean_absolute_difference_in_changes_between_members_as_percent_of_their_mean_size": 4.5}, "r²SCAN-D4 against ωB97M-V": {"on_each_member's_sign": {"agree": 5, "disagree": 0}, "on_each_pair's_order": {"agree": 8, "disagree": 0, "too_close_to_tell": 2}, "mean_difference": -0.182, "mean_absolute_difference_as_percent_of_the_mean_size": 7.6, "mean_absolute_difference_in_changes_between_members_as_percent_of_their_mean_size": 6.8}, "B2GP-PLYP-D3(BJ) against ωB97M-V": {"on_each_member's_sign": {"agree": 5, "disagree": 0}, "on_each_pair's_order": {"agree": 8, "disagree": 0, "too_close_to_tell": 2}, "mean_difference": -0.074, "mean_absolute_difference_as_percent_of_the_mean_size": 3.4, "mean_absolute_difference_in_changes_between_members_as_percent_of_their_mean_size": 8.3}, "CCSD(T) against ωB97M-V": {"on_each_member's_sign": {"agree": 4, "disagree": 0}, "on_each_pair's_order": {"agree": 5, "disagree": 0, "too_close_to_tell": 1}, "mean_difference": -0.0525, "mean_absolute_difference_as_percent_of_the_mean_size": 2.2, "mean_absolute_difference_in_changes_between_members_as_percent_of_their_mean_size": 5.5}}}, {"quantity": "the threshold at 0 K of dissociative ionisation, in eV", "methods_and_checks": ["A threshold is the least energy that an electron has to bring for the parts at rest, with no barrier or resonance calculated, and a negative one means that the step gives out energy. Single points in PySCF, in a triple-zeta basis with diffuse functions (quadruple zeta for CCSD(T)), on ωB97X-D3(BJ) structures, with a shared spin–orbit shift and, unless the value is vertical, zero-point energy. A member may never have been made. Each ion has the lowest form that any start reached. Other isomers weren't searched for, and may lie lower. The check that follows covers only the members that are marked as within it. On 16 measured thresholds of dissociative ionisation (of halomethanes, three hydrides and three carbonyls), ωB97M-V is off by a mean of 0.25 eV (2.1%), which passes the limit of 3% that was set beforehand, as do its trends."], "members": [{"member": "e⁻ + MgH(OiPr) → Mg(OiPr)⁺ (rearranged) + H + 2 e⁻ (X = H)", "note": "Mg(OiPr)⁺ has 1 new Mg–C contact at a bonding distance (2.31 Å). So this value isn't comparable with an intact ion's.", "ωB97M-V": 10.09, "PBE0-D3(BJ)": 9.94, "r²SCAN-D4": 9.95, "B2GP-PLYP-D3(BJ)": 10.02, "CCSD(T)": 10.08}, {"member": "e⁻ + MgCl(OiPr) → Mg(OiPr)⁺ (rearranged) + Cl + 2 e⁻ (X = Cl)", "note": "Mg(OiPr)⁺ has 1 new Mg–C contact at a bonding distance (2.31 Å). So this value isn't comparable with an intact ion's.", "ωB97M-V": 11.89, "PBE0-D3(BJ)": 11.82, "r²SCAN-D4": 11.85, "B2GP-PLYP-D3(BJ)": 11.88, "CCSD(T)": 11.91}, {"member": "e⁻ + Mg(NH2)(OiPr) → Mg(OiPr)⁺ (rearranged) + NH2 + 2 e⁻ (X = NH2, amido)", "note": "Mg(OiPr)⁺ has 1 new Mg–C contact at a bonding distance (2.31 Å). So this value isn't comparable with an intact ion's.", "ωB97M-V": 10.64, "PBE0-D3(BJ)": 10.5, "r²SCAN-D4": 10.42, "B2GP-PLYP-D3(BJ)": 10.65, "CCSD(T)": 10.69}, {"member": "e⁻ + Mg(OH)(OiPr) → Mg(OiPr)⁺ (rearranged) + OH + 2 e⁻ (X = OH, hydroxo)", "note": "Mg(OiPr)⁺ has 1 new Mg–C contact at a bonding distance (2.31 Å). So this value isn't comparable with an intact ion's.", "ωB97M-V": 11.69, "PBE0-D3(BJ)": 11.53, "r²SCAN-D4": 11.56, "B2GP-PLYP-D3(BJ)": 11.75, "CCSD(T)": 11.82}, {"member": "e⁻ + Mg(OiPr)2 → Mg(OiPr)⁺ (rearranged) + OiPr + 2 e⁻ (X = OiPr, isopropoxo)", "note": "Mg(OiPr)⁺ has 1 new Mg–C contact at a bonding distance (2.31 Å). So this value isn't comparable with an intact ion's.", "ωB97M-V": 11.15, "PBE0-D3(BJ)": 10.99, "r²SCAN-D4": 10.96, "B2GP-PLYP-D3(BJ)": 11.28}], "agreement": {"margin": 0.05, "all methods": {"on_each_member's_sign": {"agree": 5, "disagree": 0}, "on_each_pair's_order": {"agree": 10, "disagree": 0}}, "PBE0-D3(BJ) against ωB97M-V": {"on_each_member's_sign": {"agree": 5, "disagree": 0}, "on_each_pair's_order": {"agree": 10, "disagree": 0}, "mean_difference": -0.136, "mean_absolute_difference_as_percent_of_the_mean_size": 1.2, "mean_absolute_difference_in_changes_between_members_as_percent_of_their_mean_size": 4.3}, "r²SCAN-D4 against ωB97M-V": {"on_each_member's_sign": {"agree": 5, "disagree": 0}, "on_each_pair's_order": {"agree": 10, "disagree": 0}, "mean_difference": -0.144, "mean_absolute_difference_as_percent_of_the_mean_size": 1.3, "mean_absolute_difference_in_changes_between_members_as_percent_of_their_mean_size": 9.0}, "B2GP-PLYP-D3(BJ) against ωB97M-V": {"on_each_member's_sign": {"agree": 5, "disagree": 0}, "on_each_pair's_order": {"agree": 10, "disagree": 0}, "mean_difference": 0.024, "mean_absolute_difference_as_percent_of_the_mean_size": 0.5, "mean_absolute_difference_in_changes_between_members_as_percent_of_their_mean_size": 10.1}, "CCSD(T) against ωB97M-V": {"on_each_member's_sign": {"agree": 4, "disagree": 0}, "on_each_pair's_order": {"agree": 6, "disagree": 0}, "mean_difference": 0.0475, "mean_absolute_difference_as_percent_of_the_mean_size": 0.5, "mean_absolute_difference_in_changes_between_members_as_percent_of_their_mean_size": 7.0}}}, {"quantity": "the threshold at 0 K of dissociative attachment, with the electron on what remains, in eV", "methods_and_checks": ["A threshold is the least energy that an electron has to bring for the parts at rest, with no barrier or resonance calculated, and a negative one means that the step gives out energy. Single points in PySCF, in a triple-zeta basis with diffuse functions (quadruple zeta for CCSD(T)), on ωB97X-D3(BJ) structures, with a shared spin–orbit shift and, unless the value is vertical, zero-point energy. A member may never have been made. Each ion has the lowest form that any start reached. Other isomers weren't searched for, and may lie lower. Thresholds of attachment aren't checked against measurements."], "members": [{"member": "e⁻ + MgH(OiPr) → Mg(OiPr)⁻ + H (X = H)", "ωB97M-V": 1.78, "PBE0-D3(BJ)": 1.57, "r²SCAN-D4": 1.69, "B2GP-PLYP-D3(BJ)": 1.7, "CCSD(T)": 1.7}, {"member": "e⁻ + MgCl(OiPr) → Mg(OiPr)⁻ + Cl (X = Cl)", "ωB97M-V": 3.57, "PBE0-D3(BJ)": 3.45, "r²SCAN-D4": 3.59, "B2GP-PLYP-D3(BJ)": 3.57, "CCSD(T)": 3.52}, {"member": "e⁻ + Mg(NH2)(OiPr) → Mg(OiPr)⁻ + NH2 (X = NH2, amido)", "ωB97M-V": 2.32, "PBE0-D3(BJ)": 2.13, "r²SCAN-D4": 2.16, "B2GP-PLYP-D3(BJ)": 2.34, "CCSD(T)": 2.31}, {"member": "e⁻ + Mg(OH)(OiPr) → Mg(OiPr)⁻ + OH (X = OH, hydroxo)", "ωB97M-V": 3.37, "PBE0-D3(BJ)": 3.16, "r²SCAN-D4": 3.3, "B2GP-PLYP-D3(BJ)": 3.44, "CCSD(T)": 3.44}, {"member": "e⁻ + Mg(OiPr)2 → Mg(OiPr)⁻ + OiPr (X = OiPr, isopropoxo)", "ωB97M-V": 2.83, "PBE0-D3(BJ)": 2.62, "r²SCAN-D4": 2.7, "B2GP-PLYP-D3(BJ)": 2.97}], "agreement": {"margin": 0.05, "all methods": {"on_each_member's_sign": {"agree": 5, "disagree": 0}, "on_each_pair's_order": {"agree": 10, "disagree": 0}}, "PBE0-D3(BJ) against ωB97M-V": {"on_each_member's_sign": {"agree": 5, "disagree": 0}, "on_each_pair's_order": {"agree": 10, "disagree": 0}, "mean_difference": -0.188, "mean_absolute_difference_as_percent_of_the_mean_size": 6.8, "mean_absolute_difference_in_changes_between_members_as_percent_of_their_mean_size": 4.3}, "r²SCAN-D4 against ωB97M-V": {"on_each_member's_sign": {"agree": 5, "disagree": 0}, "on_each_pair's_order": {"agree": 10, "disagree": 0}, "mean_difference": -0.086, "mean_absolute_difference_as_percent_of_the_mean_size": 3.4, "mean_absolute_difference_in_changes_between_members_as_percent_of_their_mean_size": 9.1}, "B2GP-PLYP-D3(BJ) against ωB97M-V": {"on_each_member's_sign": {"agree": 5, "disagree": 0}, "on_each_pair's_order": {"agree": 10, "disagree": 0}, "mean_difference": 0.03, "mean_absolute_difference_as_percent_of_the_mean_size": 2.2, "mean_absolute_difference_in_changes_between_members_as_percent_of_their_mean_size": 11.0}, "CCSD(T) against ωB97M-V": {"on_each_member's_sign": {"agree": 4, "disagree": 0}, "on_each_pair's_order": {"agree": 6, "disagree": 0}, "mean_difference": -0.0175, "mean_absolute_difference_as_percent_of_the_mean_size": 1.9, "mean_absolute_difference_in_changes_between_members_as_percent_of_their_mean_size": 7.6}}}]}